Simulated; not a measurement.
{"formula": "ZnP2", "space_group": "Pna2_1", "property": "Seebeck coefficient against doping and temperature", "of": {"carriers": "holes"}, "method": {"name": "Boltzmann equation at a constant relaxation time, on r²SCAN's bands with spin–orbit coupling", "program": "The DFT code and BoltzTraP2 26.3.1", "known_error": "In our only tests with gaps over 1 eV in r²SCAN, on three oxides and TiCoSb, whose gaps reach 2.2 eV, it fell short of all 14 measured coefficients, typically by a third. Our checks add no k-points between the lines that a note describes, so a value can occasionally be off by several times what they show, above all where many bands cross near an edge, as in a supercell."}, "notes": ["Each mass is that of one parabolic band with as many holes and the same conductivity or Seebeck coefficient.", "The values without an axis are for grains of all orientations side by side.", "While one sign of carrier conducts, the coefficient depends on how the relaxation time changes with energy, and not on its length. The second set of values has scattering in proportion to the density of states, which in doped crystals missed measurements by more, nearly always falling short, and sometimes had the wrong sign.", "Doping only moves the Fermi level in the static crystal's bands, which is crude at 10²¹ per cm³. Phonon drag and polarons are left out, and whether the crystal can be so doped or so heated isn't calculated.", "The remaining notes are on the crystal's structure and ground state.", "The gap in r²SCAN is typically 20 to 30% too narrow, by our tests."], "structure": {"cell": {"a": 9.228, "b": 5.108, "c": 5.005}, "sites": [["Zn", "4a", 0.1481, 0.0969, 0], ["P", "4a", 0.0034, 0.7414, 0.156], ["P", "4a", 0.132, 0.4306, 0.3354]], "relaxed_in": "r²SCAN", "starting_structure": "a calculated one from the Alexandria database"}, "values": {"net_doping_per_cm3": [1e+18, 1e+19, 1e+20, 1e+21], "seebeck_coefficient_microvolt_per_K": {"300 K": [553, 358, 188, 88], "600 K": [699, 502, 311, 154], "900 K": [771, 573, 378, 196]}, "seebeck_coefficient_with_scattering_by_density_of_states_microvolt_per_K": {"300 K": [464, 268, 95, 3], "600 K": [582, 385, 195, 53], "900 K": [661, 463, 269, 103]}, "seebeck_coefficient_by_axis_microvolt_per_K": {"a": {"300 K": [537, 342, 172, 86], "600 K": [688, 491, 302, 156], "900 K": [768, 570, 375, 198]}, "b": {"300 K": [567, 372, 196, 84], "600 K": [701, 503, 311, 149], "900 K": [768, 570, 374, 192]}, "c": {"300 K": [568, 374, 204, 94], "600 K": [712, 514, 322, 157], "900 K": [777, 579, 383, 198]}}, "conductivity_over_relaxation_time_1e18_per_ohm_m_s": {"300 K": [0.052, 0.52, 4.9, 35], "600 K": [0.039, 0.39, 3.7, 31], "900 K": [0.03, 0.3, 2.9, 26]}, "conductivity_over_relaxation_time_by_axis_1e18_per_ohm_m_s": {"a": {"300 K": [0.073, 0.72, 6.4, 39], "600 K": [0.048, 0.47, 4.5, 35], "900 K": [0.036, 0.36, 3.5, 31]}, "b": {"300 K": [0.039, 0.39, 3.9, 29], "600 K": [0.031, 0.31, 3.0, 25], "900 K": [0.024, 0.24, 2.4, 21]}, "c": {"300 K": [0.044, 0.44, 4.4, 37], "600 K": [0.037, 0.37, 3.7, 32], "900 K": [0.03, 0.3, 3.0, 27]}}, "undoped_seebeck_coefficient_microvolt_per_K": {"900 K": -86}, "undoped_seebeck_coefficient_with_scattering_by_density_of_states_microvolt_per_K": {"900 K": -465}, "undoped_seebeck_coefficient_by_axis_microvolt_per_K": {"a": {"900 K": 226}, "b": {"900 K": -241}, "c": {"900 K": -208}}, "undoped_conductivity_over_relaxation_time_1e18_per_ohm_m_s": {"900 K": 0.00056}, "undoped_conductivity_over_relaxation_time_by_axis_1e18_per_ohm_m_s": {"a": {"900 K": 0.00051}, "b": {"900 K": 0.00053}, "c": {"900 K": 0.00064}}, "undoped_carriers_of_each_sign_per_cm3": {"900 K": 8300000000000000.0}, "fermi_level_below_the_valence_band_top_eV": {"300 K": [-0.1, -0.03, 0.04, 0.15], "600 K": [-0.27, -0.15, -0.03, 0.12], "900 K": [-0.48, -0.31, -0.12, 0.08]}, "conductivity_mass_in_electron_masses": {"300 K": [0.54, 0.54, 0.58, 0.8], "600 K": [0.73, 0.73, 0.75, 0.92], "900 K": [0.94, 0.94, 0.96, 1.1]}, "seebeck_mass_in_electron_masses": {"300 K": [1.6, 1.6, 1.9, 3.1], "600 K": [2.5, 2.5, 2.6, 3.2], "900 K": [2.9, 2.9, 2.9, 3.1]}, "highest_power_factor_over_relaxation_time_1e10_W_per_m_K2_s": {"300 K": 28, "600 K": 73, "900 K": 100}, "doping_at_that_power_factor_per_cm3": {"300 K": 1e+21, "600 K": 1e+21, "900 K": 1e+21}, "seebeck_coefficient_at_that_power_factor_microvolt_per_K": {"300 K": 88, "600 K": 154, "900 K": 196}, "with_a_coefficient_of_at_least_100_microvolt_per_K": {"highest_power_factor_over_relaxation_time_1e10_W_per_m_K2_s": {"300 K": 26}, "doping_at_that_power_factor_per_cm3": {"300 K": 7e+20}, "seebeck_coefficient_at_that_power_factor_microvolt_per_K": {"300 K": 101}}, "gap_of_these_bands_eV": 1.65}, "ground_state": {"method": "r²SCAN", "program": "dft", "energy_above_hull_meV_per_atom": 0, "magnetic_order": "none"}, "notes_on_the_results": {"notes": ["The bands have a gap of 1.65 eV, against a gap of 1.66 eV without spin–orbit coupling.", "Within 0.3 eV of their top, the valence bands have maxima at the zone-boundary point k = (0.5, 0.5, 0.5) (one valley, shared by 2 bands), at a point near k = (0, 0, 0.22) (2 valleys, 0.05 eV lower), at Γ (one valley, 0.05 eV lower), at a point near k = (0, 0.46, 0.01) (2 valleys, in one spin–orbit branch, 0.12 eV lower) and further off at other points. Here k is in the reciprocal axes of the conventional cell. Valleys with a barrier of under 15 meV between them count as one. Where the coupling parts the spins, a valley that is named for a point may lie beside it. Where two bands cross, the interpolation can make the crossing look like a valley.", "The sums count the calculated bands' states within 1.2 eV of the band edges, with BoltzTraP2's limit on the Fermi function's argument (fd._FD_XMAX) set to 60. For the second set, our script finds the mean squared velocity at each energy in bins of 0.005 meV, on up to eight randomly shifted k-meshes.", "BoltzTraP2 interpolated the bands from 1,205 k-points that symmetry leaves distinct, and misses further points near the edges by about 1 meV. The crystal's lattice planes lie up to 9.2 Å apart, so each k-point near a band edge was put on a line of 12 across the zone, at right angles to those planes. As a check, the sums were repeated with lines of half as many, and with a Fourier series that is smoother from one line to the next, each time with other random shifts. That changes the given tables of Seebeck coefficients and conductivities by 3% or less, with a coefficient's size taken as at least 86 μV/K and at most 500.", "The undoped values hang on the gap, and the coefficient above all on the assumption that electrons and holes have the same relaxation time. At 900 K they hold only for a perfect crystal, since a real one's defects can outnumber so few carriers. At 300 and 600 K so few carriers cross the gap that they aren't given.", "The highest power factor is sought among the dopings of 10¹⁷ to 10²¹ per cm³ that give the coefficient the carriers' own sign, and leave the Fermi level within 0.5 eV of the gap. At 300, 600 and 900 K it is still rising at one of those limits. At 300 K its coefficient is under 100 μV/K in size, so the carriers' own conduction of heat would leave a poor thermoelectric."]}, "run_times": {"this_property": ["r²SCAN+SOC single point with band energies, 4 runs (12 atoms, 48 k-points): from 15 s (bands at 26 k-points) to 58 s (bands at 252 k-points) on 16 vCPUs (AMD EPYC), summing to 2.2 min.", "r²SCAN+SOC single point with band energies, 3 runs (12 atoms, 48 k-points, bands at 235 k-points): 65 s to 2.5 min each on 16 vCPUs (Intel Xeon), summing to 5.9 min.", "BoltzTraP2, band interpolation and Boltzmann transport, 3 runs (12 atoms, 22 bands): from 47 s to 79 s (both of those: 1,205 irreducible k-points) on 4 vCPUs (AMD EPYC), summing to 3.3 min.", "BoltzTraP2, band interpolation and search for valleys (12 atoms, 22 bands, 506 irreducible k-points): 19 s on 4 vCPUs (AMD EPYC).", "Together these used 2.4 vCPU-hours."]}}